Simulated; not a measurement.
{"formula": "NiPt2O6", "space_group": "P-31m", "property": "magnetic moments under pressure", "method": {"name": "r²SCAN+U (U = 2.4 eV on Ni), from cells of slightly less and more volume with the shape and atoms relaxed, at 0 K", "program": "dft", "known_error": "In our tests of r²SCAN on three strongly magnetic metals, the net moment's fall with pressure was within 12% of the measured one in two of them, but three times too small in YFe₂, and in 29 crystals whose d ln m/d ln V was 1 or more, another meta-GGA found no magnetic order in half, and typically differed by a factor of two in the rest."}, "notes": ["The values leave out spin–orbit coupling.", "The remaining notes are on the crystal's structure and ground state.", "r²SCAN+U can choose the wrong magnetic order, or give one to a crystal that really has none."], "caution": "The crystal's structure or ground state is in some doubt; see the notes after the results.", "values": {"log_moment_slope_with_log_volume": 0.01, "hydrostatic_bulk_modulus_GPa": 156}, "structure": {"cell": {"a": 5.139, "c": 4.208}, "sites": [["Ni", "1a", 0, 0, 0], ["Pt", "2d", "1/3", "2/3", 0.5], ["O", "6k", 0.346, 0, 0.2518]], "relaxed_in": "r²SCAN+U (U = 2.4 eV on Ni)", "starting_structure": "a calculated one from the Alexandria database"}, "ground_state": {"method": "r²SCAN+U", "program": "dft", "energy_above_hull_meV_per_atom": 77, "magnetic_order": "ferromagnetic"}, "notes_on_the_results": {"notes": ["With 2% less and more volume (steps of 0.02 in ln V), and the shape and atoms relaxed, in the same magnetic order, the pressure changes by +3.29 and −2.96 GPa, which is a bulk modulus of 156 GPa. Each 1% of volume changes a by 0.16% and c by 0.68%.", "The integral of the spin density's size, which is 0.46 μB per atom, changes by −0.02% when squeezed and by +0.01% when stretched, so d ln m/d ln V is 0.01. The net moment doesn't change.", "The remaining notes are on the crystal's structure and ground state.", "The Ni ions lie on a symmetry axis and, by a rough count from the net moment, may have their d level partly filled. Uniform strains that split it led to no clearly lower state, but no run started from a Jahn–Teller distortion that alternates from ion to ion. So r²SCAN+U could have missed a gap that needs such a distortion, or an order of the orbitals or charges.", "The crystal comes out as a metal with its U, which suits insulators: a U favours moments, and an order of charges or orbitals that would open a gap can be missed.", "Spin–orbit coupling takes the ground state's density of states at the Fermi level from 0.32 to 0.40 per eV per atom."]}, "run_times": {"this_property": ["r²SCAN+U relaxation in a fixed cell, 5 runs (9 atoms, 1,200 k-points, spin-polarised): from 19 s (2 steps) to 46 s (4 steps) on 16 vCPUs (AMD EPYC), summing to 2.1 min."]}}